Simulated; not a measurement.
{"formula": "BaMgTe2", "space_group": "Pnma", "property": "doping limits", "method": {"name": "r²SCAN+rVV10 supercells of the charged native defects, at one k-point, corrected for their size, and set against HSE06's band edges", "program": "VASP 6.6.1, with our DFT code for the band edges and the permittivity, and pydefect 0.10.1 for the correction", "known_error": "Where two crystals' limits differed by 0.75 eV or more, the one with the lower value had reached the higher measured carrier density in 26 of 26 p-type pairs, mostly against three oxides, and 36 of 47 n-type ones, and in wide gaps the limits can be too hopeful by 0.7 eV or more."}, "notes": ["The limits are from vacancies of Ba, Mg and Te; interstitial Ba, Mg and Te; the antisites Te on Ba, Te on Mg, Ba on Te and Mg on Te. Net charges are in brackets, with any spin. With its electrons paired, each is taken at its usual charges, or, if it has none, at growing charges of both signs, up to one that is too great for it, and beyond 4 only as far as its ions' full charges lead. Unpaired electrons are tried where one of those states has a level for them. A listed state needn't be the defect's stable one anywhere in the gap, and at a high charge may include carriers that the host traps beside it. The supercell has 64 atoms, and its images lie 12.2 Å apart. There, at one mean-value k-point, away from Γ, VASP relaxed 66 defect structures with PBEsol, and then, with r²SCAN+rVV10, each defect's best at each charge that it held. A relaxation stops, often at its first step in the second functional, once it is predicted to gain under 4 meV more in the first or 8 meV in the second, and that gain is counted. One that runs out of steps may have up to 50 meV left. The size correction (after Kumagai and Oba) uses a static permittivity of 11 to 25 by axis.", "A limit is the Fermi level at which the first of these native defects costs nothing, and says nothing of whether a dopant dissolves or is shallow.", "The remaining notes are on the crystal's structure and ground state.", "The gap in r²SCAN+rVV10 is typically 20 to 30% too narrow, by our tests.", "With spin–orbit coupling a gap in r²SCAN+rVV10 is usually too narrow, so it needn't be nearer the real one than the gap without."], "caution": "Some of these results are doubtful; see the notes after them.", "structure": {"cell": {"a": 8.009, "b": 4.632, "c": 14.987}, "sites": [["Ba", "4c", 0.1248, 0.25, 0.1408], ["Mg", "4c", 0.4112, 0.25, 0.8927], ["Te", "4c", 0.1259, 0.25, 0.7535], ["Te", "4c", 0.2201, 0.25, 0.4765]], "relaxed_in": "r²SCAN+rVV10", "starting_structure": "a calculated one from the Alexandria database"}, "values": {"host_band_gap_eV": 1.95, "p_type_limit_above_valence_band_eV": -0.26, "n_type_limit_below_conduction_band_eV": 0.01, "growth_for_these_limits": "the best for each doping", "are_only_lower_bounds": true}, "ground_state": {"method": "r²SCAN+rVV10", "program": "our DFT code", "energy_above_hull_meV_per_atom": 37, "magnetic_order": "none"}, "notes_on_the_results": {"notes": ["Aligned by the mean electrostatic potential, HSE06's valence-band top lies 0.27 eV below r²SCAN+rVV10's, and its conduction-band bottom 0.14 eV above r²SCAN+rVV10's, whose gap is 1.55 eV with the supercell's settings. These values leave out spin–orbit coupling, which narrows the ground state's gap by 0.12 eV. The chemical potentials are bounded by the crystal's competing phases, calculated in our DFT code with r²SCAN+rVV10 at 0 K. Any lower form of its own formula is ignored. These energies put the crystal 37 meV per atom above its competing phases of other formulas, so it is taken as level with them, which narrows the chemical potentials' range or fixes them.", "p-type limit: −0.26 eV, counted from the valence-band top into the gap, and so inside the band. Only with the Fermi level there would the Te vacancy (2+) and Te on Mg (2+) cost nothing. By HSE06's edges that is too near the edge to tell whether p-type doping is hindered. This is with chemical potentials, counted from the elements at 0 K, of −4.16 eV for Ba, −1.98 eV for Mg and −0.08 eV for Te, in equilibrium with solid MgTe from the Materials Project and solid Ba₂MgTe₃ from Alexandria.", "In that growth, with the Fermi level at the valence-band top, the formation energies, in the order in which the donors would pin it, are 0.52 eV for the Te vacancy (2+), 0.52 eV for Te on Mg (2+), 0.61 eV for interstitial Mg (2+), 2.45 eV for Ba on Te (4+), 2.72 eV for Mg on Te (4+), 0.72 eV for Te on Mg (+, spin 1/2), 2.56 eV for Mg on Te (3+, spin 1/2), 3.56 eV for Ba on Te (3+, spin 1/2), 2.80 eV for Mg on Te (2+), 3.18 eV for interstitial Ba (2+), 2.39 eV for interstitial Mg (+, spin 1/2) and 5.03 eV for Ba on Te (2+). Where a defect costs more at a greater charge, by these energies it never takes that charge with the Fermi level in the gap. Around the Te vacancy (2+), its 2 nearest Mg (at first 2.79 to 3.09 Å away) move about 0.45 Å outwards.", "n-type limit: 0.01 eV, counted from the conduction-band bottom into the gap. With the Fermi level there, the Mg vacancy (2−) costs nothing. By HSE06's edges that is too near the edge to tell whether n-type doping is hindered. This is with chemical potentials, counted from the elements at 0 K, of −2.19 eV for Ba, 0.00 eV for Mg and −2.06 eV for Te, in equilibrium with elemental Mg, solid MgTe from the Materials Project and solid Ba₂MgTe₃ from Alexandria.", "In that growth, with the Fermi level at the conduction-band bottom, the formation energies, in the order in which the acceptors would pin it, are −0.01 eV for the Mg vacancy (2−), 0.36 eV for the Ba vacancy (2−), 3.82 eV for Mg on Te (4−), 2.54 eV for interstitial Te (2−), 2.83 eV for Mg on Te (2−), 3.38 eV for Te on Ba (2−), 1.69 eV for the Mg vacancy (−, spin 1/2), 2.00 eV for the Ba vacancy (−, spin 1/2), 2.59 eV for Mg on Te (−, spin 1/2), 3.01 eV for interstitial Te (−, spin 1/2) and 4.28 eV for Te on Ba (−, spin 1/2). Where a defect costs more at a greater charge, by these energies it never takes that charge with the Fermi level in the gap. For Te on Ba (4−), Ba on Te (2−) and Ba on Te (4−) there is only a rough estimate from PBEsol, by which each would pin the Fermi level later. Around the Mg vacancy (2−), its 5 nearest Te (at first 2.79 to 3.16 Å away) move by up to 0.2 Å outwards and 0.1 Å inwards.", "Te on Ba (2+), Te on Ba (+), Te on Mg (4+) and Te on Mg (3+) are left out, since each doesn't hold that charge here, and takes electrons from the valence band or from distant atoms. The Te vacancy (2−), the Te vacancy (−) and Mg on Te (3−) are left out, since each doesn't hold that charge here, and gives electrons to the conduction band or to distant atoms. Whether a defect holds a charge was tested only in PBEsol or r²SCAN, so a state that is left out might be held with the Fermi level between r²SCAN's band edge and HSE06's. Both limits lie beyond r²SCAN's own band edges, so such a state could pin the Fermi level sooner. A hole or an electron in a wide orbital that is made of a band's own states is taken to move with that band's edge from r²SCAN to HSE06. The formation energies above include that change, which is 0.27 eV for the Ba vacancy (−, spin 1/2), 0.27 eV for the Mg vacancy (−, spin 1/2) and 0.27 eV for Mg on Te (4−).", "A self-trapped hole in the perfect crystal, which isn't counted here, costs nothing with the Fermi level 0.23 eV above the valence-band top, so by this method it pins the Fermi level there first."]}, "run_times": {"this_property": ["Our DFT code, r²SCAN single point, 2 runs (16 atoms): 25 s (24 k-points) and 34 s (72 k-points) on 4 vCPUs (Intel Xeon).", "Our DFT code, r²SCAN single point with band energies (16 atoms, 24 k-points, bands at 86 k-points): 40 s on 4 vCPUs (Intel Xeon 6975P-C).", "Our DFT code, r²SCAN single point with band energies (16 atoms, 24 k-points, bands at 7 k-points): 5 s on 16 vCPUs (AMD EPYC).", "Our DFT code, HSE06 single point (16 atoms, 30 k-points): 90 s on 32 vCPUs (AMD EPYC).", "Our DFT code, r²SCAN single point with band energies (16 atoms, 32 k-points, bands at 4 k-points): 21 s on 4 vCPUs (AMD EPYC).", "Our DFT code, r²SCAN DFPT Γ-point phonons, permittivity and Born charges with their ground state (16 atoms, 30 k-points, further k-points of its own for the field's response): 86 s on 16 vCPUs (AMD EPYC).", "pydefect, finite-size charge corrections, 89 runs: 2 to 4 s each on 4 vCPUs, summing to 3.8 min.", "Its runs, timed or not, include those on the perfect crystal, and any on an element, but not those behind its hull of competing phases."]}}